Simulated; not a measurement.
{"formula": "Cs3CuCd2Cl9", "space_group": "P-3m1", "property": "magnetic ground state among collinear orders", "method": {"name": "r²SCAN+rVV10", "program": "dft", "known_error": "On oxides and halides that come out as metals without a U in our tests, it told rightly whether a magnet has a net moment or is an antiferromagnet in 25 of 44, and gave moments to 32 of 38 that have no magnetic order. Its competing phases and elements may have used any of our builds. Put on one zero, their energies agreed within 0.13 meV per atom in nine of ten, but about one magnetic run in fifty ended in another state."}, "notes": ["The moments are spins alone, and a site's is that within a sphere whose radius is about 0.4 of its atom's shortest bond.", "A label such as Cl2 counts that element's sites, in the structure's order.", "Without a U, r²SCAN+rVV10 can turn an insulating oxide or halide with moments into a metal.", "r²SCAN+rVV10 can give a metal moments that are too large, or that the real one lacks, and can choose the wrong order."], "caution": "Some of these results are doubtful; see the notes after them.", "structure": {"cell": {"a": 7.22, "c": 8.864}, "sites": [["Cs", "1a", 0, 0, 0], ["Cs", "2d", "1/3", "2/3", 0.3334], ["Cu", "1b", 0, 0, 0.5], ["Cd", "2d", "1/3", "2/3", 0.8228], ["Cl", "3e", 0.5, 0, 0], ["Cl", "6i", 0.1601, 0.8399, 0.6579]], "relaxed_in": "r²SCAN+rVV10", "starting_structure": "a calculated one from the Alexandria database"}, "values": {"magnetic_order": "ferromagnetic", "kind_of_order_is_decided_in_this_method": false, "net_moment_μB_per_formula_unit": 1.0, "magnetisation_T": 0.029, "site_moments_μB": {"Cu": 0.56, "Cl2": 0.06}, "spin_polarisation_at_fermi_level_percent": -100, "whole_band_gap_of_the_insulating_spin_eV": 2.36, "list_of_orders": [{"order": "parallel spins", "energy_meV_per_magnetic_atom": 0}, {"order": "spins opposed in none of the Cu–Cu pairs at 7.22 Å and all at 8.86 Å", "energy_meV_per_magnetic_atom": 0.7}, {"order": "spins opposed in 1/3 of the Cu–Cu pairs at 7.22 Å and none at 8.86 Å", "energy_meV_per_magnetic_atom": 18.8}, {"order": "spins opposed in 2/3 of the Cu–Cu pairs at 7.22 Å and none at 8.86 Å", "energy_meV_per_magnetic_atom": 50}]}, "ground_state": {"method": "r²SCAN+rVV10", "program": "dft", "energy_above_hull_meV_per_atom": 25}, "notes_on_the_results": {"notes": ["By their coarse meshes of k-points, the list's energies can be several meV off.", "The polarisation is averaged over about 0.1 eV, and is negative since it favours the minority spin.", "The magnetic order is undecided, since the lowest states are too close to rank with confidence. One of them has opposed spins and no net moment, and the values are for another.", "This is the lowest state found from eight collinear starts. The list's distances and energies, per Cu, are from rougher runs with fewer k-points, on the structure relaxed from parallel spins. With the full k-points, and relaxed only where that promised a gain, the best other state lies 0.9 meV per Cu higher. The list leaves out further states, from +52 up.", "The Cu ions lie on a symmetry axis and, by a rough count from the net moment, may have their d level partly filled. Uniform strains that split it led to no clearly lower state, but no run started from a Jahn–Teller distortion that alternates from ion to ion. So r²SCAN+rVV10 could have missed a gap that needs such a distortion, or an order of the orbitals or charges.", "The ground state's Fermi level lies about 0.3 eV below a gap of about 1.6 eV, with 1 hole between them for every 15 atoms. It is a half-metal, with its gap in the majority spin."]}}